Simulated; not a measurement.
{"formula": "BaMg3(CO3)4", "space_group": "R32", "property": "electric field gradients and quadrupole couplings", "method": {"name": "r²SCAN", "program": "dft", "known_error": "In our tests on 74 crystals, 83 quadrupole couplings of various elements lay typically 10% from the measured ones, and within 25% four times in five, though small ones can be far off."}, "notes": ["The gradients are for atoms at rest. Vzz is the tensor's principal value of largest size. A coupling is the size of eQVzz/h, for the isotope's tabulated quadrupole moment Q (Stone, IAEA, INDC(NDS)-0833, 2021). A site's number counts its element's sites in the structure's order.", "The remaining notes are on the crystal's structure and ground state.", "The gap in r²SCAN is typically 20 to 30% too narrow, by our tests."], "caution": "Some of these results are doubtful; see the notes after them.", "values": {"sites": {"Ba": {"Vzz_1e21_V_per_m2": -11.1, "asymmetry": 0.0, "isotope": "137Ba", "quadrupole_coupling_size_MHz": 63.5, "highest_NQR_line_MHz": 31.7}, "Mg": {"Vzz_1e21_V_per_m2": 0.55, "asymmetry": 0.36, "Vzz_axis": "at 75° to its shortest bond (to O)", "isotope": "25Mg", "quadrupole_coupling_size_MHz": 2.63, "highest_NQR_line_MHz": 0.771}, "C1": {"Vzz_1e21_V_per_m2": 3.18, "asymmetry": 0.0}, "C2": {"Vzz_1e21_V_per_m2": 2.9, "asymmetry": 0.17}, "O1": {"Vzz_1e21_V_per_m2": 12.7, "asymmetry": 0.8, "isotope": "17O", "quadrupole_coupling_size_MHz": 7.86, "highest_NQR_line_MHz": 2.15}, "O2": {"Vzz_1e21_V_per_m2": -13.5, "asymmetry": 0.97, "isotope": "17O", "quadrupole_coupling_size_MHz": 8.35, "highest_NQR_line_MHz": 2.22}, "O3": {"Vzz_1e21_V_per_m2": -12.8, "asymmetry": 0.96, "isotope": "17O", "quadrupole_coupling_size_MHz": 7.93, "highest_NQR_line_MHz": 2.11}}}, "structure": {"cell": {"a": 9.638, "c": 8.128}, "sites": [["Ba", "3a", 0, 0, 0], ["Mg", "9d", 0.5488, 0, 0], ["C", "3b", 0, 0, 0.5], ["C", "9e", 0.4496, 0, 0.5], ["O", "9e", 0.5854, 0, 0.5], ["O", "9e", 0.8659, 0, 0.5], ["O", "18f", 0.0121, 0.2164, 0.2007]], "relaxed_in": "r²SCAN", "starting_structure": "a calculated one from the Alexandria database"}, "ground_state": {"method": "r²SCAN", "program": "dft", "energy_above_hull_meV_per_atom": 36, "magnetic_order": "none"}, "notes_on_the_results": {"notes": ["Where the asymmetry is near 1, Vzz's sign and axis say little."]}, "run_times": {"this_property": ["r²SCAN single point with electric field gradients (20 atoms, 176 k-points): 15 s on 4 vCPUs (AMD EPYC)."]}}